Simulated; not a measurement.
{"formula": "In2SeS2", "space_group": "I4_1md", "property": "piezoelectric response", "method": {"name": "r²SCAN+rVV10, from the Berry phases and stresses of strained cells, the Born charges and the vibrations at Γ, at 0 K, with the response to a field in r²SCAN", "program": "dft", "known_error": "In our tests of r²SCAN on three crystals like wurtzite, d₃₃ was 2 to 20% from the measured one, and a soft crystal's coefficients, or those whose electrons' and atoms' parts largely cancel, can be much further off."}, "notes": ["The coefficients are the independent ones of one domain, in Voigt's notation, with x along a and y in the plane of a and b. e is for a held strain, and d for a free crystal.", "The remaining notes are on the crystal's structure and ground state.", "The gap in r²SCAN+rVV10 is typically 20 to 30% too narrow, by our tests."], "values": {"largest_longitudinal_e_C_per_m2": 0.17, "largest_longitudinal_d_pC_per_N": 6.9, "largest_shear_d_pC_per_N": 11.5, "size_of_hydrostatic_d_pC_per_N": 2.5, "largest_longitudinal_g_mV_m_per_N": 113, "largest_thickness_coupling_k2_percent": 1.1, "largest_shear_thickness_coupling_k2_percent": 3.4, "largest_clamped_film_e31f_C_per_m2": 0.23, "largest_harvesting_figure_GPa": 0.9, "e_C_per_m2": {"e15": -0.16, "e31": -0.18, "e33": 0.15}, "d_pC_per_N": {"d15": -11.5, "d31": -4.7, "d33": 6.9}, "elastic_constants_GPa": {"C11": 45.8, "C12": 8.6, "C13": 10.2, "C33": 35.9, "C44": 13.6, "C66": 6.1}}, "structure": {"cell": {"a": 7.324, "c": 11.245}, "sites": [["In", "8b", 0, 0.234, 0], ["Se", "4a", 0, 0, 0.6066], ["S", "8b", 0, 0.2499, 0.2194]], "relaxed_in": "r²SCAN+rVV10", "starting_structure": "a calculated one, made by putting other elements into a structure from the Materials Project or the Crystallography Open Database and relaxing it with the learned potential PET-OMat"}, "ground_state": {"method": "r²SCAN+rVV10", "program": "dft", "energy_above_hull_meV_per_atom": 70, "magnetic_order": "none"}, "notes_on_the_results": {"notes": ["The longitudinal e is largest in size along any direction 60° from c, at −0.17 C/m². Of that, +0.12 comes from the electrons with the atoms held, and −0.29 from the atoms' shifts, to which the vibration at 219 cm⁻¹ (62% Se and 30% In, by kinetic energy) gives −0.25.", "A plate's most nearly longitudinal thickness vibration has a coupling k² of up to 1.1%, with the plate's normal along (x, y, z) = (0.62, 0.62, 0.49). Along it, the static permittivity with the cell held is 7.8, and the stiffness against stretching is 35 GPa. A shear thickness vibration's k² is up to 3.4%, with the normal along (x, y, z) = (0.36, 0.36, 0.86). Its motion is along (x, y, z) = (0.61, 0.61, −0.51), with an e of 0.16 C/m² in size and a stiffness at zero field of 12.5 GPa. The static permittivity along that normal is 7.0.", "In a film that its substrate holds in the plane, the transverse coefficient e₃₁,f, which is the charge on its faces for a stretch in the plane, is up to 0.23 C/m² in size, with the film's normal along c. With that normal, e₃₁,f is −0.23 C/m² for any stretch in the plane. Of the −0.23, +0.32 comes from the electrons with the atoms held, and −0.55 from the atoms' shifts, to which the vibration at 293 cm⁻¹ (78% S and 21% In, by kinetic energy) gives −0.51. The harvesting figure e₃₁,f²/ε is up to 0.9 GPa, with the normal along c, where the film's relative permittivity is 6.7.", "In size, the largest longitudinal d is 6.9 pC/N, along c. The largest voltage coefficient g of a plate with electrodes on its faces, which is d over the free crystal's permittivity, both along its normal, is 113 mV m/N, along c. The largest shear coefficient of any cut is 11.5 pC/N in size, with the field along any direction 30° from c, and the shear in a plane that contains the field. The hydrostatic coefficient, which is the polarisation that an equal pressure on all sides gives, is 2.5 pC/N in size. For a field along the polar axis, in whichever sense gives the larger result, the least of the three principal strain coefficients is −4.7 pC/N."]}, "run_times": {"this_property": ["r²SCAN+rVV10 finite-difference Γ-point phonons with their ground state (10 atoms, 75 k-points): 53 s on 16 vCPUs (AMD EPYC).", "r²SCAN DFPT permittivity and Born charges with their ground state (10 atoms, 75 k-points, 75-point k-mesh for the density and further k-points of its own for the field's response): 13 s on 16 vCPUs (AMD EPYC).", "r²SCAN+rVV10 single point with Berry-phase polarisation, 5 runs (10 atoms, 4×4×4 k-mesh): 48 to 78 s each on 4 vCPUs (AMD EPYC), summing to 4.8 min.", "Together these used 37 vCPU-minutes."]}}